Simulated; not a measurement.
{"formula": "HgCd3Te4", "space_group": "I-42m", "property": "point defect", "of": {"defect": "In on Cd's site", "site": ["Cd", "2b", 0, 0, 0.5]}, "method": {"name": "r²SCAN+rVV10 supercell at one k-point, searched from several starting structures in PBEsol, corrected for its size, and set against HSE06's band edges", "program": "VASP 6.6.1, with our DFT code for the band edges and the permittivity, and pydefect 0.10.1 for the correction", "known_error": "Twenty donors' levels were 0.15 eV from measured ones on average, but the seven deeper than 0.1 eV were 0.4 off and the worst 1.4; formation energies were 0.5 eV off for Schottky and Frenkel pairs, nearly all in halides, and a like calculation of neutral oxygen vacancies was 0.8 eV off."}, "notes": ["Charges from +1 to −1 were calculated, in a supercell of 48 atoms whose images lie 12.2 Å apart. There, at one mean-value k-point, away from Γ, VASP relaxed nine defect structures with PBEsol, and then, with r²SCAN+rVV10, the best at each charge that the defect held. A relaxation stops, often at its first step in the second functional, once it is predicted to gain under 4 meV more in the first or 8 meV in the second, and that gain is counted. One that runs out of steps may have up to 50 meV left. The size correction (after Kumagai and Oba) uses a static permittivity of 12.9. Of two sites it is on the one that is lowest at a charge of +1, by 0.00 eV in PBEsol. Its other charges were started only there, and on another site its levels may differ.", "Only the nearest neighbours are listed, so longer bonds may be left out.", "The remaining notes are on the crystal's structure and ground state.", "Without spin–orbit coupling, a narrow gap in r²SCAN+rVV10 of a compound of Sb, Te, Hg or Tl can be too wide as well as too narrow.", "With spin–orbit coupling a gap in r²SCAN+rVV10 is usually too narrow, so it needn't be nearer the real one than the gap without."], "caution": "Some of these results are doubtful; see the notes after them.", "structure": {"cell": {"a": 6.518, "c": 13.042}, "sites": [["Hg", "2a", 0, 0, 0], ["Cd", "2b", 0, 0, 0.5], ["Cd", "4d", 0, 0.5, 0.25], ["Te", "8i", 0.2494, 0.2494, 0.3747]], "relaxed_in": "r²SCAN+rVV10", "starting_structure": "a calculated one from the Alexandria database"}, "values": {"host_band_gap_eV": 1.15, "stable_charges": [1, 0], "transition_levels": [{"charges": "+1/0", "above_valence_band_eV": 1.14, "below_conduction_band_eV": 0.01, "kind": "shallow donor"}], "formation_energy_with_fermi_level_at_valence_band_top_eV": {"+1": -0.58, "0": 0.56}, "formation_energy_with_fermi_level_in_mid_gap_eV": -0.01, "growth_for_these_energies": {"favours_the_defect": "most", "chemical_potentials_from_elements_at_0_K_eV": {"In": -0.71, "Cd": -0.71}, "in_equilibrium_with": ["elemental Hg", "solid CdTe from the Materials Project", "solid Hg₅In₂Te₈ from the Materials Project"]}}, "ground_state": {"method": "r²SCAN+rVV10", "program": "our DFT code", "energy_above_hull_meV_per_atom": 3, "magnetic_order": "none"}, "notes_on_the_results": {"notes": ["Aligned by the mean electrostatic potential, HSE06's valence-band top lies 0.21 eV below r²SCAN+rVV10's, and its conduction-band bottom 0.20 eV above r²SCAN+rVV10's, whose gap is 0.73 eV with the supercell's settings. These values leave out spin–orbit coupling, which narrows the ground state's gap by 0.25 eV. Unless it is said below, a deep level stays put while those edges move, so its depth changes by that edge's shift.", "The level (+1/0) is shallow: no deeper state of its electron was found by a search that began in PBEsol, and a hydrogen-like model with a calculated band mass of 0.086 free-electron masses binds it by under 0.01 eV.", "At a charge of +1, it has 4 Te at 2.83 Å, where Cd had 4 Te at 2.82 Å.", "These energies put the crystal 3 meV per atom above its competing phases of other formulas, which is within the functional's error, so it is taken as level with them, which narrows the chemical potentials' range or fixes them.", "With the Fermi level at the valence-band top, the formation energy is 2.58 eV at a charge of −1. By these runs that charge is never stable, and in a larger cell the defect may not keep it.", "With the Fermi level less than 0.58 eV above the valence-band top its energy is below zero, so it would form until it had pushed the Fermi level back.", "Another form of this crystal is 1 meV per atom lower, so this one may be unstable to a distortion that this supercell can't hold."]}, "run_times": {"this_property": ["Our DFT code, r²SCAN single point, 2 runs (8 atoms): 5 s (32 k-points) and 15 s (147 k-points) on 4 vCPUs (Intel Xeon 6975P-C).", "Our DFT code, r²SCAN single point with band energies, 3 runs (8 atoms, 75 k-points): from 7 s (bands at 4 k-points) to 22 s (bands at 61 k-points) on 4 vCPUs (AMD EPYC), summing to 49 s.", "Our DFT code, HSE06 single point (8 atoms, 75 k-points): 80 s on 16 vCPUs (Intel Xeon).", "Our DFT code, r²SCAN DFPT Γ-point phonons, permittivity and Born charges with their ground state (8 atoms, 147 k-points, further k-points of its own for the field's response): 69 s on 16 vCPUs (AMD EPYC).", "pydefect, finite-size charge corrections, 12 runs: 2 to 3 s each on 4 vCPUs, summing to 26 s.", "Its runs, timed or not, include those on the perfect crystal, and any on an element, but not those behind its hull of competing phases."]}}